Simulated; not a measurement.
{"formula": "Rb2BeGeSe4", "space_group": "Fddd", "property": "relaxed structure and formation energy", "method": {"name": "r²SCAN+rVV10", "program": "dft"}, "notes": ["A learned potential took the relaxation's first steps, and DFT finished it. No distortion of lower symmetry was looked for, except any that an order of spins or orbitals brings, so the crystal may be unstable against one.", "The hull is built from a list of measured and predicted phases of these elements, in the same method. Most of those were relaxed by a learned potential and then loosely by DFT, which in a few left the potential's cell as it was.", "The formation energy is relative to bcc Rb, hcp Be, diamond Ge and trigonal Se.", "Our list of phases has no other structure of this formula, so none was compared.", "The gap in r²SCAN+rVV10 is typically 20 to 30% too narrow, by our tests."], "structure": {"origin_choice": 2, "cell": {"a": 5.843, "b": 13.455, "c": 24.11}, "sites": [["Rb", "16g", 0.125, 0.125, 0.3056], ["Be", "8a", 0.125, 0.125, 0.125], ["Ge", "8b", 0.125, 0.125, 0.625], ["Se", "32h", 0.1157, 0.2812, 0.4275]], "relaxed_in": "r²SCAN+rVV10", "before_relaxation": {"source": "a calculated one from the Alexandria database", "space_group": "Fddd", "origin_choice": 2, "cell": {"a": 5.933, "b": 14.129, "c": 24.653}, "sites": [["Rb", "16g", 0.125, 0.125, 0.3058], ["Be", "8a", 0.125, 0.125, 0.125], ["Ge", "8b", 0.125, 0.125, 0.625], ["Se", "32h", 0.1136, 0.2839, 0.4259]]}}, "values": {"formation_energy_eV_per_atom": -0.976, "energy_above_hull_meV_per_atom": 29, "cohesive_energy_eV_per_atom": 3.53, "band_gap_eV": 2.07, "gap_is_direct": false, "least_direct_gap_eV": 2.16, "density_g_per_cm3": 3.98, "volume_Å3_per_atom": 29.62, "magnetic_order": "none", "dimensions_of_bonding": 3, "is_polar": false, "nearest_neighbours_Å": {"Be–Se": 2.27, "Ge–Se": 2.34, "Rb–Se": 3.58}, "neighbours": {"Rb": "8 Se at 3.58 to 3.67 Å", "Be": "4 Se at 2.27 Å [BeSe₄ tetrahedron, angles 104 to 113°]", "Ge": "4 Se at 2.34 Å [GeSe₄ tetrahedron, angles 99 to 115°]", "Se": "1 Be at 2.27 Å, 1 Ge at 2.34 Å and 4 Rb at 3.58 to 3.67 Å"}, "shortest_distances_of_other_pairs_Å": {"Be–Ge": 2.92}, "lowest_mixture_of_other_formulas": [{"formula": "Rb2GeSe3", "space_group": "C2/m", "share_of_atoms": 0.75, "formation_energy_eV_per_atom": -1.026, "structure_is_from": "the Materials Project"}, {"formula": "BeSe", "space_group": "F-43m", "share_of_atoms": 0.25, "formation_energy_eV_per_atom": -0.943, "structure_is_from": "the Materials Project"}], "energy_above_that_mixture_meV_per_atom": 29}, "notes_on_the_results": {"notes": ["Through its 4 Se, Be shares edges with 2 Ge. Through its 4 Se, Ge shares edges with 2 Be. That count leaves out Rb.", "No moments survive from a start with parallel spins.", "The band gap is indirect, from Γ to a point near k = (0.41, 0.78, 0.11). The least direct gap lies at a point near k = (0.54, 0, 0.04). Here k is in the reciprocal axes of the conventional cell."], "on_the_method": {"known_error": "On compounds with a large volume per atom in our tests, it missed measured formation enthalpies by 0.06 eV per atom and volumes by 1.7% on average. Its competing phases and elements may have used any of our builds. Put on one zero, their energies agreed within 0.13 meV per atom in nine of ten, but about one magnetic run in fifty ended in another state."}}, "run_times": {"relaxation_and_ground_state": ["The learned potential PET-MAD, first guess at the structure, which DFT may not use (16 atoms): 8 s on 4 vCPUs (AMD EPYC).", "r²SCAN+rVV10 single point (16 atoms, 20 k-points, spin-polarised): 20 s on 4 vCPUs (Intel Xeon).", "r²SCAN+rVV10 single point (16 atoms, 80 k-points): 6 s on 16 vCPUs (Intel Xeon).", "r²SCAN+rVV10 relaxation (16 atoms, 20 k-points, 6 steps): 9 s on 16 vCPUs (Intel Xeon).", "r²SCAN+rVV10 single point with band energies, 3 runs (16 atoms, 20 k-points): from 8 s (bands at 21 k-points) to 14 s (bands at 64 k-points) on 16 vCPUs (Intel Xeon), summing to 31 s.", "Together these used 14 vCPU-minutes."]}}